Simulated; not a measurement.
{"material": "amorphous Zn₆₇Ga₂₅In₈ oxide", "nominal_atomic_percent": {"Ga": 11.55, "In": 3.7, "O": 53.81, "Zn": 30.95}, "how_its_cells_were_made": "The learned potential PET-MAD-S 1.6 cooled 6 melts of about 102 atoms (starting temperature 2600 to 3500 K) at 57 to 78 K/ps, with its pressure corrected to DFT's, to 45% of their starting temperature, and then to 300 K in a few ps. VASP, in r²SCAN+rVV10 without spin, then relaxed each glass's atoms and volume at 0 K. Springs kept the hot anions from pairing. So fast a quench leaves more disorder than a real glass has, and the composition may really crystallise or unmix.", "cell": "Number 2 of 6. One cell's values scatter about the glass's.", "atoms_in_the_cell": {"Ga": 12, "In": 4, "O": 56, "Zn": 32}, "structure": {"method": "A learned potential's quench, last relaxed in r²SCAN+rVV10 by our DFT code.", "cubic_cell_side_angstrom": 10.795, "positions_angstrom": {"Ga": [[8.61, 1.79, 3.0], [2.33, 5.79, 3.78], [10.24, 0.83, 7.77], [5.47, 9.73, 9.37], [0.3, 8.77, 7.88], [8.9, 5.51, 10.27], [7.35, 0.23, 0.61], [5.6, 5.34, 2.94], [5.3, 2.47, 1.42], [2.56, 9.03, 10.25], [3.5, 1.23, 3.85], [2.77, 3.49, 1.07]], "In": [[1.9, 2.86, 6.44], [10.43, 8.06, 4.66], [3.57, 4.44, 8.79], [4.56, 5.42, 5.92]], "O": [[5.38, 5.43, 9.22], [2.4, 0.03, 10.28], [8.53, 0.57, 7.05], [6.94, 2.88, 6.97], [4.97, 0.41, 8.31], [6.24, 3.99, 1.76], [10.1, 5.18, 2.6], [0.45, 10.57, 1.82], [1.99, 1.4, 4.9], [1.22, 7.2, 3.41], [3.25, 6.22, 7.36], [1.24, 2.64, 0.68], [6.85, 8.72, 8.72], [5.67, 9.75, 0.4], [2.71, 4.96, 2.22], [9.44, 7.92, 2.83], [1.51, 4.71, 5.1], [7.69, 6.48, 0.61], [6.22, 1.0, 1.96], [7.19, 1.15, 9.87], [8.53, 6.49, 8.7], [7.75, 2.3, 4.53], [10.04, 4.11, 10.62], [3.41, 10.21, 3.22], [10.34, 2.56, 3.36], [10.31, 6.91, 10.77], [4.21, 2.87, 10.68], [9.52, 9.27, 8.54], [6.62, 9.79, 5.86], [4.87, 1.19, 5.03], [5.84, 8.79, 3.09], [8.2, 9.38, 0.74], [2.24, 2.67, 8.58], [4.09, 8.53, 9.31], [2.32, 8.13, 1.03], [1.58, 8.05, 8.96], [7.04, 6.25, 3.69], [3.87, 6.67, 4.35], [0.55, 5.04, 8.22], [3.87, 3.64, 6.82], [10.33, 1.49, 9.49], [5.13, 6.45, 1.48], [8.97, 0.05, 3.66], [0.78, 9.75, 4.36], [7.62, 4.1, 9.82], [0.84, 10.45, 7.32], [9.27, 4.83, 5.79], [2.52, 5.18, 10.43], [5.07, 4.23, 4.3], [6.41, 5.88, 6.76], [3.68, 2.28, 2.36], [10.63, 2.37, 6.71], [0.27, 7.41, 6.58], [8.73, 1.53, 1.22], [3.54, 9.24, 6.08], [8.53, 7.94, 5.62]], "Zn": [[8.82, 8.27, 10.04], [0.57, 3.27, 9.42], [6.71, 4.32, 8.16], [6.48, 6.9, 8.45], [1.01, 6.24, 9.74], [8.04, 9.23, 7.2], [1.49, 5.88, 6.71], [3.48, 1.35, 9.38], [7.8, 0.36, 5.18], [3.32, 8.1, 7.62], [7.79, 6.03, 5.44], [6.19, 5.11, 0.16], [7.18, 8.5, 4.36], [10.46, 4.31, 4.32], [4.19, 8.59, 4.26], [6.42, 8.02, 1.27], [0.72, 0.79, 0.2], [4.99, 10.3, 2.14], [9.52, 9.72, 2.09], [1.95, 10.34, 5.76], [1.75, 9.26, 2.57], [8.81, 2.9, 6.17], [5.93, 2.78, 5.21], [3.3, 6.45, 0.96], [8.67, 2.49, 10.26], [6.88, 1.27, 8.04], [4.94, 10.62, 6.38], [0.14, 6.89, 1.8], [10.59, 3.56, 1.6], [0.29, 0.74, 3.66], [8.46, 6.22, 2.4], [9.74, 5.84, 7.4]]}}, "density": {"method": "The volume that VASP's r²SCAN+rVV10 gave after the learned potential's quench.", "known_error": "It was 4% from the measured density (root mean square) in 45 oxide glasses and dense films.", "g_per_cm3": 5.65}, "thermal_conductivity": {"method": "Calculated by the harmonic theory of Allen and Feldman, in r²SCAN+rVV10 without spin, by our plane-wave PAW DFT code. That relaxed the cell's atoms again at its volume, to 0.003 eV/Å, and found its force constants by perturbation theory, at 500 eV and Γ. They were interpolated to 4×4×4 wavevectors, with the long-ranged forces of the Born charges. A mode's diffusivity sums its couplings to the others by the heat flux, and we gave that sum's delta function a Gaussian's standard deviation of 0.92 meV, which is four spacings of the lower half of the modes. The modes have Bose–Einstein statistics, and the structure is frozen at every temperature. Anharmonicity, the long free paths of sound waves, any electrons' heat and a film's interfaces are left out.", "known_error": "It usually reads low, and it failed its check on films. For about 55 bulk oxide glasses at room temperature, it gave a median 0.8 of the measured value, and 0.65 to 1.1 for eight in ten. About a quarter of those were measured as diffusivities, which we multiplied by our own heat capacities. For 19 oxide and nitride films the median was 0.8 too, but that range was 0.5 to 1.6, and it predicted the changes between one laboratory's films no better than assuming none. In–Zn and In–Ga–Zn oxides read 0.45 to 0.75, and no oxide of Hf or Zr could be checked. Other temperatures are nearly unchecked, and the cold values can be much lower still, as Si₃N₄'s was at 100 K.", "at_300_k_w_per_m_k": 0.806, "along_x_y_and_z_at_300_k_w_per_m_k": [0.739, 0.809, 0.869], "by_temperature_w_per_m_k": {"100 K": 0.49, "150 K": 0.623, "200 K": 0.709, "250 K": 0.766, "300 K": 0.806, "400 K": 0.853, "500 K": 0.878, "600 K": 0.893}}, "dielectric_response": {"method": "Perturbation theory in r²SCAN+rVV10 by our DFT code, on a shifted 2×2×2 mesh, with the ions' part from the harmonic modes at Γ. One soft mode can dominate that part in a cell.", "known_error": "These weren't themselves checked against measurements. In 356 oxide cells both constants were a median 2% above those of a method in VASP, whose static constant erred by about 25% against measured oxides. That one was 1.6 to 1.8 times too high for five of nine films with much La or Zr, and only 0.4 to 0.6 of the four highest measured constants, those of Nb₂O₅, SrTa₂O₆, LaLuO₃ and a bismuth borate.", "electronic_dielectric_constant": 4.1, "static_dielectric_constant": 13.1, "mean_born_charges_e": {"Ga": 2.86, "In": 3.13, "O": -2.04, "Zn": 2.12}}, "run_times": ["r²SCAN+rVV10 relaxation, perturbation theory with a field and Allen–Feldman sums in our DFT code (104 atoms): 706 s on 16 vCPUs (AMD EPYC)."]}